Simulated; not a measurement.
{"fragment": "Si2H6", "formula": "Si2H6", "face": "hexagonal MoSi₂(10-11)", "about": "Part of a network of reactions for the thermal atomic layer deposition of MoSi2 on itself. The slab was cut from the crystal at rev-vdW-DF2's lattice (a = 4.612, c = 6.600 Å), and is 6.8 Å thick, with its lowest 45% of atoms held and Si outermost. In rev-vdW-DF2 it had the lowest surface energy, by only 0.7%, of 24 endings of 6 low-index faces that aren't polar, each in its smallest cell, at chemical potentials midway between those of the film's equilibria with its two neighbouring solids. In rev-vdW-DF2's tests of this slab with Cl, CO and an adatom, a finer k-mesh than the energies' moved an energy of adsorption by up to 0.02 eV (1.5%), a wider cell (where the site was the same) by 0.02 eV (1.3%), and more held layers by 0.03 eV (2.0%), where the percentages are of those energies' mean size. The solid MoSi2 of a cycle's reactions is the usual form, against which this one's static energy is +0.028 eV an atom in rev-vdW-DF2. The film is taken to be this form of the crystal, though it may grow in another, or be amorphous.", "method": "Plane-wave PAW DFT. rev-vdW-DF2 made the structures and vibrations, from starts that learned potentials proposed, and r²SCAN+rVV10, optB88-vdW and RPBE are single points on those structures. optB88-vdW is close kin to rev-vdW-DF2, so their agreement shows little, and RPBE has no dispersion, so it binds large fragments too weakly. A star marks what is adsorbed. Each fragment is alone in its cell on a clean face, where a film that grows is crowded and rough. Energies are electronic, with no zero-point energy unless they say so. The slab is Mo18Si42, with its lowest 27 atoms held, in a cell of 1.07 nm² by 25 Å, with a dipole correction. Its k-mesh is 2×2 shifted for structures and 3×3 for energies, which are extrapolated from a Gaussian smearing of 0.2 eV. Each energy had a search for lower electronic states. rev-vdW-DF2's also tested for a magnet, and the other methods have spin only where it found one. Free molecules and solids were relaxed in rev-vdW-DF2 too, in cells and meshes of their own, and each method has one cutoff for them and the slab. Atoms count as bonded within 1.22 times the sum of their covalent radii plus 0.1 Å, and hollows of different stacking aren't told apart. Wavenumbers are with the slab held still, so by the reduced mass the stretch of a bond to one of its atoms is too low, by up to about half where that atom is much the lighter.", "search": "The learned potential PET-MAD relaxed 40 starts, which were made by bringing the free molecule down onto the face, so a form that lies behind a barrier isn't among them. It then tried 16 changes to the lowest. Another learned potential relaxed 96 more starts. DFT relaxed 5 of the proposed structures.", "known_errors": ["Against 9 binding energies of H, O and small molecules on Ru, Rh and Ir, derived from measurements, the mean absolute error was 0.33 eV (29% of the mean size) in rev-vdW-DF2, 0.49 (43%) in r²SCAN+rVV10, 0.33 (29%) in optB88-vdW and 0.29 (25%) in RPBE. In rev-vdW-DF2, all of them were too strong. RPBE's error is mostly that of NH₃ and two alkanes, which it binds too weakly or not at all. In rev-vdW-DF2, 7 differences between them of over 0.2 eV (0.61 on average) were 25% off, and 100% had the right sign. So rev-vdW-DF2 missed our pass mark (0.2 eV and 25%, with differences under 50% off and 85% right in sign). Trends between faces are barely tested. No measured case had a halogen, a precursor or a large ligand, or was on Mo or a compound.", "A random 75 early fragments were searched again, about three times as hard and from another seed. In rev-vdW-DF2 that found a state over 0.1 eV lower (3% of a mean formation energy) in 6 of them, by at most 0.8 eV. The larger ones among them had had about 50 to 65 starts on PET-MAD, where later ones have 112."], "first_starts_that_became_something_else_on_PET-MAD": {"SiH3SiH2* + H*": 3}, "adsorption_energy_eV": {"reaction": "Si2H6(g) → Si2H6*", "rev-vdW-DF2": -0.39, "r²SCAN+rVV10": -0.36, "optB88-vdW": -0.46, "RPBE": 0.19, "range": "0.65 eV, 186% of their mean size (0.10 eV without RPBE)", "signs": "differ, but only by RPBE's"}, "formation_energy_eV": {"reaction": "2 SiH4(g) → Si2H6* + H2(g)", "rev-vdW-DF2": -0.28, "r²SCAN+rVV10": -0.24, "optB88-vdW": -0.33, "RPBE": 0.31, "range": "0.64 eV, 221% of their mean size (0.09 eV without RPBE)", "signs": "differ, but only by RPBE's"}, "desorption": {"about": "Whole, by detailed balance with an ideal gas, assuming that every collision sticks with no barrier, on 15 sites a nm². It may react sooner. The adsorbate's atoms vibrate harmonically on a rigid slab, with imaginary modes and those under 50 cm⁻¹ raised to that, which understates the entropy of what is loosely bound.", "°C": [200, 300, 400], "rev-vdW-DF2_zero_point_change_on_adsorbing_eV": 0.01, "free_energy_of_adsorption_at_10_Pa_eV": {"rev-vdW-DF2": [0.67, 0.88, 1.09], "r²SCAN+rVV10": [0.7, 0.91, 1.11], "optB88-vdW": [0.6, 0.81, 1.01]}, "log10_rate_constant_per_s": {"rev-vdW-DF2": [11.2, 11.7, 12.1], "r²SCAN+rVV10": [11.5, 12.0, 12.3], "optB88-vdW": [10.4, 11.1, 11.5], "range": [1.1, 0.9, 0.8]}, "unbound_at_this_structure_or_too_weakly_bound_for_a_rate_in": ["RPBE"]}, "in_rev-vdW-DF2": {"bonded": "no bond to the slab", "bonds_to_the_slab_Å": "none, and the nearest contact is 2.67 Å", "own_bonds_Å": {"Si1–H2": 1.5, "Si1–H3": 1.5, "Si1–H4": 1.5, "Si1–Si5": 2.35, "Si5–H6": 1.5, "Si5–H7": 1.49, "Si5–H8": 1.5}, "bader_charge_e": -0.02, "bader_charges_e": {"Si1": 1.94, "H2": -0.65, "H3": -0.65, "H4": -0.64, "Si5": 1.92, "H6": -0.64, "H7": -0.64, "H8": -0.65}, "work_function_eV": {"clean": 5.07, "with_it": 4.92}, "largest_move_of_a_slab_atom_Å": 0.01, "wavenumbers_cm-1": "31 38 52 59 78 103 158 358 369 414 590 601 795 878 892 894 909 913 2077 2108 2141 2147 2153 2158", "structure_Å": "Si1 0.00 0.00 3.09; H2 1.06 -1.04 2.91; H3 -0.96 -0.11 1.95; H4 -0.74 -0.27 4.36; Si5 0.95 2.15 3.19; H6 1.72 2.29 4.47; H7 -0.11 3.20 3.14; H8 1.90 2.38 2.05"}, "run_times": ["a search for a fragment's poses with the learned potential PET-MAD (68 atoms): 454 s on 16 vCPUs (Intel Xeon).", "relaxations with a learned potential, and not DFT (68 atoms): 11 s on one shared H100.", "rev-vdW-DF2 relaxation of a slab, 6 runs (60 to 68 atoms): 35 to 299 s each on 16 vCPUs (AMD EPYC, Intel Xeon).", "rev-vdW-DF2 single point on a slab, with a search for lower electronic states, 3 runs (60 to 68 atoms): 21 to 466 s each on 16 vCPUs (AMD EPYC, Intel Xeon).", "r²SCAN+rVV10 single point on a slab, with a search for lower electronic states, 2 runs (60 to 68 atoms): 76 to 94 s each on 16 vCPUs (AMD EPYC, Intel Xeon).", "optB88-vdW single point on a slab, with a search for lower electronic states, 2 runs (60 to 68 atoms): 28 to 38 s each on 16 vCPUs (AMD EPYC, Intel Xeon).", "RPBE single point on a slab, with a search for lower electronic states, 2 runs (60 to 68 atoms): 28 to 33 s each on 16 vCPUs (Intel Xeon).", "rev-vdW-DF2 force constants of an adsorbate by finite differences in the DFT code, 2 runs (68 atoms): 195 to 627 s each on 16 vCPUs (AMD EPYC, Intel Xeon)."]}